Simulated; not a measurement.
{"formula": "CaCuP2O7", "space_group": "P-1", "property": "relaxed structure and formation energy", "method": {"name": "r²SCAN", "program": "dft", "known_error": "On oxides and halides in our tests, it missed measured formation enthalpies by 0.07 eV per atom and volumes by 1% on average. Its competing phases and elements may have used any of our builds. Put on one zero, their energies agreed within 0.13 meV per atom in nine of ten, but about one magnetic run in fifty ended in another state."}, "notes": ["The hull is built from a list of measured and predicted phases of these elements, in the same method. Most of those were relaxed by a learned potential and then loosely by DFT, which in a few left the potential's cell as it was.", "In our tests the cohesive energies of 22 transition metals missed by 0.4 eV per atom on average, and a compound carries its elements' errors in proportion.", "A label such as P1 counts that element's sites, in the structure's order.", "The formation energy is relative to fcc Ca, fcc Cu, black P (measured enthalpies usually start from red P or else from white P, which lies higher) and O₂ molecules.", "Its gap is called direct or indirect in the zone of the magnetic cell, which is twice as large as the crystal's primitive cell and folds its bands.", "r²SCAN can choose the wrong magnetic order, or give one to a crystal that really has none."], "caution": "Some of these results are doubtful; see the notes after them.", "structure": {"cell": {"a": 6.153, "b": 6.378, "c": 7.056, "alpha": 82.04, "beta": 89.17, "gamma": 68.27}, "sites": [["Ca", "2i", 0.2166, 0.2669, 0.3745], ["Cu", "2i", 0.23, 0.8872, 0.8362], ["P", "2i", 0.2569, 0.7781, 0.3723], ["P", "2i", 0.3386, 0.3486, 0.8809], ["O", "2i", 0.0983, -0.0096, 0.2398], ["O", "2i", 0.1384, 0.623, 0.4605], ["O", "2i", 0.1657, 0.5934, 0.8718], ["O", "2i", 0.2475, 0.1963, 0.787], ["O", "2i", 0.3778, 0.8597, 0.5157], ["O", "2i", 0.4468, 0.626, 0.2414], ["O", "2i", 0.441, 0.2459, 0.0848]], "relaxed_in": "r²SCAN", "before_relaxation": {"source": "a calculated one from the Materials Project", "space_group": "P-1", "cell": {"a": 6.088, "b": 6.514, "c": 7.467, "alpha": 81.6, "beta": 89.5, "gamma": 68.5}, "sites": [["Ca", "2i", 0.2032, 0.2846, 0.3627], ["Cu", "2i", 0.2337, 0.8772, 0.829], ["P", "2i", 0.2591, 0.7831, 0.377], ["P", "2i", 0.3432, 0.3382, 0.8822], ["O", "2i", 0.0902, 0.0064, 0.2683], ["O", "2i", 0.1361, 0.6266, 0.4521], ["O", "2i", 0.166, 0.5821, 0.8542], ["O", "2i", 0.2457, 0.1833, 0.8057], ["O", "2i", 0.3998, 0.8407, 0.5156], ["O", "2i", 0.4314, 0.6515, 0.2314], ["O", "2i", 0.4376, 0.2608, 0.0824]]}}, "values": {"formation_energy_eV_per_atom": -2.406, "energy_above_hull_meV_per_atom": 12, "cohesive_energy_eV_per_atom": 5.37, "band_gap_eV": 1.87, "gap_is_direct": true, "least_direct_gap_eV": 1.87, "density_g_per_cm3": 3.62, "volume_Å3_per_atom": 11.57, "magnetic_order": "antiferromagnetic", "kind_of_order_is_decided_in_this_method": true, "net_moment_μB_per_formula_unit": 0.0, "dimensions_of_bonding": 3, "is_polar": false, "nearest_neighbours_Å": {"P–O": 1.5, "Cu–O": 1.93, "Ca–O": 2.31}, "neighbours": {"Ca": "8 O at 2.31 to 2.88 Å [1 more O at 3.15 Å]", "Cu": "5 O (4 at 1.93 to 2.04 and 1 at 2.43 Å) [distorted CuO₅ square pyramid]", "P1 and P2": "4 O at 1.50 to 1.61 Å", "O1 and O3": "1 P at 1.52 to 1.54 Å, 1 Cu at 1.93 to 2.04 Å (P–O–Cu 129 to 134°) and 1 Ca at 2.44 to 2.74 Å", "O2": "1 P at 1.50 Å and 2 Ca at 2.31 and 2.37 Å", "O4": "1 P at 1.51 Å, 1 Cu at 2.00 Å (P–O–Cu 140°) and 1 Ca at 2.88 Å", "O5": "1 P at 1.52 Å, 2 Ca at 2.42 and 2.47 Å and 1 Cu at 2.43 Å", "O6": "2 P at 1.59 and 1.61 Å (136° apart)", "O7": "1 P at 1.53 Å, 1 Cu at 1.94 Å (P–O–Cu 127°) and 1 Ca at 2.44 Å"}, "shortest_distances_of_other_pairs_Å": {"Ca–P": 3.04, "Ca–Cu": 3.54, "Cu–Cu": 3.63, "Ca–Ca": 3.81}, "lowest_mixture_of_other_formulas": [{"formula": "Ca2P2O7", "space_group": "P4_1", "share_of_atoms": 0.5, "formation_energy_eV_per_atom": -3.003}, {"formula": "Cu2P2O7", "space_group": "C2/c", "share_of_atoms": 0.5, "formation_energy_eV_per_atom": -1.811, "structure_is_from": "the Materials Project"}], "energy_above_that_mixture_meV_per_atom": 1}, "measured": ["Measured on CaCuP2O7 (P21/c): volume 11.77 Å³/atom (diffraction)."], "notes_on_the_results": {"notes": ["DFT reaches this structure both by itself and after a learned potential has taken the relaxation's first steps. No distortion of lower symmetry was looked for, except any that an order of spins or orbitals brings, so the crystal may be unstable against one.", "Through its 8 O, Ca shares edges with 2 Ca, 3 Cu and 1 P, and corners with 6 P. Through its 5 O, Cu shares edges with 3 Ca, and corners with 5 P. Through its 4 O, P1 shares an edge with 1 Ca, and corners with 3 Ca, 2 Cu and 1 P (P–O–P 136°). Through its 4 O, P2 shares corners with 3 Ca, 3 Cu and 1 P (P–O–P 136°).", "The crystal lies 12 meV per atom above another structure of this formula, a measured one (COD 1001428) in space group P2_1/c. That structure has a formation energy of −2.419 eV per atom and 11.8 Å³ per atom, and is listed with 44 atoms in its primitive cell. On its own mesh of k-points, that structure's gap is 1.6 eV in r²SCAN (a full calculation may find another magnetic order, and a gap that differs by about 1 eV).", "Without a U, the gap in r²SCAN of a compound with moments on an open d shell can be several times too narrow."]}, "run_times": {"relaxation_and_ground_state": ["The learned potential PET-MAD, first guess at the structure, which DFT may not use (22 atoms): 14 s on 4 vCPUs (AMD EPYC).", "r²SCAN single point, 25 runs (spin-polarised): from 9 s (22 atoms, 48 k-points, light settings) to 47 s (44 atoms, 90 k-points) on 16 vCPUs (AMD EPYC), summing to 7.1 min.", "r²SCAN single point (22 atoms, 48 k-points, light settings): 14 s on 4 vCPUs (AMD EPYC).", "r²SCAN relaxation, 2 runs (22 atoms, spin-polarised): 16 s (24 k-points, 7 steps) and 27 s (48 k-points, 8 steps) on 16 vCPUs (AMD EPYC).", "r²SCAN single point with band energies, 2 runs (44 atoms, 90 k-points, spin-polarised): 74 s (bands at 70 k-points) and 1.9 min (bands at 105 k-points) on 16 vCPUs (AMD EPYC).", "Together these used 2.9 vCPU-hours."]}}